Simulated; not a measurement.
{"formula": "V6AuAs", "space_group": "Pm-3", "property": "relaxed structure and formation energy", "method": {"name": "r²SCAN", "program": "our DFT code", "known_error": "On magnetic metals in our tests, it missed measured formation enthalpies by 0.08 eV per atom and volumes by 2% on average. Its competing phases and elements may have used any of our builds. Put on one zero, their energies agreed within 0.13 meV per atom in nine of ten, but about one magnetic run in fifty ended in another state."}, "notes": ["A learned potential took the relaxation's first steps, and DFT finished it. No distortion of lower symmetry was looked for, except any that an order of spins or orbitals brings, so the crystal may be unstable against one.", "The values with spin–orbit coupling rest on a further run, with no atom moved and the spins started along c. All the others leave it out. In our tests on six compounds, our DFT code and VASP differed by 0.01 eV per atom on average in the coupling's effect on the formation energy.", "The hull is built from a list of measured and predicted phases of these elements, in the same method. Most of those were relaxed by a learned potential and then loosely by DFT, which in a few left the potential's cell as it was.", "In our tests the cohesive energies of 22 transition metals missed by 0.4 eV per atom on average, and a compound carries its elements' errors in proportion.", "The states at the Fermi level are averaged over about 0.1 eV.", "The formation energy is relative to bcc V, fcc Au and black As (not its usual form).", "Our list of phases has no other structure of this formula, so none was compared.", "r²SCAN can give a metal moments that are too large, or that the real one lacks, and can choose the wrong order."], "caution": "Some of these results are doubtful; see the notes after them.", "structure": {"cell": {"a": 4.834}, "sites": [["V", "6f", 0.2548, 0, 0.5], ["Au", "1a", 0, 0, 0], ["As", "1b", 0.5, 0.5, 0.5]], "relaxed_in": "r²SCAN", "before_relaxation": {"source": "a calculated one from the Open Quantum Materials Database", "space_group": "Pm-3", "cell": {"a": 4.789}, "sites": [["V", "6f", 0.2587, 0, 0.5], ["Au", "1a", 0, 0, 0], ["As", "1b", 0.5, 0.5, 0.5]]}}, "values": {"formation_energy_eV_per_atom": -0.286, "energy_above_hull_meV_per_atom": 37, "cohesive_energy_eV_per_atom": 4.58, "band_gap_eV": 0.0, "states_at_fermi_level_per_eV_per_atom": 0.52, "unenhanced_sommerfeld_coefficient_mJ_per_K2_per_mol_of_atoms": 1.23, "density_g_per_cm3": 8.49, "volume_Å3_per_atom": 14.12, "magnetic_order": "antiferromagnetic", "kind_of_order_is_decided_in_this_method": true, "net_moment_μB_per_formula_unit": 0.0, "formation_energy_with_spin_orbit_eV_per_atom": -0.306, "band_gap_with_spin_orbit_eV": 0.0, "states_at_fermi_level_with_spin_orbit_per_eV_per_atom": 0.52, "dimensions_of_bonding": 3, "is_polar": false, "nearest_neighbours_Å": {"V–V": 2.37, "V–As": 2.69, "V–Au": 2.71}, "neighbours": {"V": "10 V (1 at 2.37, 1 at 2.46 and 8 at 2.96 Å), 2 As at 2.69 Å and 2 Au at 2.71 Å", "Au": "12 V at 2.71 Å [icosahedron]", "As": "12 V at 2.69 Å [AsV₁₂ icosahedron]"}, "lowest_mixture_of_other_formulas": [{"formula": "V3As", "space_group": "Pm-3n", "share_of_atoms": 0.5, "formation_energy_eV_per_atom": -0.527, "structure_is_from": "the Materials Project"}, {"formula": "V3Au", "space_group": "Pm-3n", "share_of_atoms": 0.5, "formation_energy_eV_per_atom": -0.121, "structure_is_from": "the Materials Project"}], "energy_above_that_mixture_meV_per_atom": 37}, "notes_on_the_results": {"notes": ["In its magnetic order, a distortion strains the crystal by up to 0.7% and shifts atoms by up to 0.05 Å, which is averaged out in the structure that is given."]}, "run_times": {"relaxation_and_ground_state": ["The learned potential PET-OMat, first guess at the structure, which DFT may not use (8 atoms): 10 s on 4 vCPUs (AMD EPYC).", "Our DFT code, r²SCAN single point, 10 runs (8 atoms): from 7 s (5×5×5 k-mesh, spin-polarised) to 87 s (432 k-points, spin-polarised, light settings) on 4 vCPUs, summing to 4.5 min.", "Our DFT code, r²SCAN single point, 6 runs (spin-polarised): from 13 s (16 atoms, 6×6×6 k-mesh, light settings) to 53 s (16 atoms, 216 k-points, light settings) on 16 vCPUs (AMD EPYC), summing to 2.8 min.", "Our DFT code, r²SCAN relaxation, 4 runs (spin-polarised): from 12 s (8 atoms, 432 k-points, 4 steps) to 43 s (16 atoms, 160 k-points, 7 steps) on 16 vCPUs (AMD EPYC), summing to 97 s.", "Our DFT code, r²SCAN single point (8 atoms, 432 k-points, spin-polarised, light settings): 3.7 min on 4 vCPUs (Intel Xeon).", "Our DFT code, r²SCAN single point with band energies (8 atoms, 864 k-points, bands at 342 k-points, spin-polarised): 36 s on 16 vCPUs (AMD EPYC).", "Our DFT code, r²SCAN single point with density of states (8 atoms, 6×6×6 k-mesh, 12×12×12 k-mesh for the density of states, spin-polarised): 19 s on 16 vCPUs (AMD EPYC).", "Our DFT code, r²SCAN+SOC single point with density of states (8 atoms, 6×6×6 k-mesh, 12×12×12 k-mesh for the density of states): 3.2 min on 16 vCPUs (AMD EPYC).", "Together these used 2.8 vCPU-hours."]}}